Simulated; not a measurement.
{"formula": "KMnIrO6", "space_group": "P312", "property": "band gap", "method": {"name": "HSE06, without phonons or spin–orbit coupling", "program": "dft", "known_error": "In our tests HSE06 left no gap in two magnets that are measured to have one of about 1 eV or more."}, "notes": ["The calculation keeps the crystal's symmetry, so it could miss a gap that needs orbitals or charges to order, or atoms to pair.", "Spin–orbit coupling, which is left out, can open a gap in a partly filled 4d or 5d shell.", "The remaining notes are on the crystal's structure and ground state.", "Without a U, r²SCAN can turn an insulating oxide or halide with moments into a metal.", "The magnetic orders were compared without spin–orbit coupling, which is strong on Ir, and can change which is lowest.", "r²SCAN can give a metal moments that are too large, or that the real one lacks, and can choose the wrong order."], "caution": "The crystal's structure or ground state is in some doubt; see the notes after the results.", "structure": {"cell": {"a": 5.054, "c": 5.931}, "sites": [["K", "1a", 0, 0, 0], ["Mn", "1d", "1/3", "2/3", 0.5], ["Ir", "1f", "2/3", "1/3", 0.5], ["O", "6l", 0.0035, 0.3881, 0.6758]], "relaxed_in": "r²SCAN", "starting_structure": "a calculated one from the Alexandria database"}, "values": {"band_gap_eV": 0.0}, "ground_state": {"method": "r²SCAN", "program": "dft", "energy_above_hull_meV_per_atom": 75, "band_gap_eV": 0.0, "band_gap_with_spin_orbit_eV": 0.0, "magnetic_order": "antiferromagnetic", "kind_of_order_is_decided_in_this_method": false}, "notes_on_the_results": {"notes": ["The bands touch, cross or nearly do, so any gap is under 0.05 eV.", "The band edges aren't followed once the gap has closed, so how far the bands overlap or have crossed is unknown.", "The remaining notes are on the crystal's structure and ground state.", "The magnetic order is undecided, since the lowest states are too close to rank with confidence.", "Spin–orbit coupling takes the ground state's density of states at the Fermi level from 0.23 to 0.17 per eV per atom."]}, "run_times": {"this_property": ["HSE06 single point with band energies (18 atoms, 75 k-points, bands at 5 k-points, spin-polarised): 1.9 min on 16 vCPUs (Intel Xeon).", "HSE06 single point with band energies (18 atoms, 75 k-points, bands at 5 k-points, spin-polarised): 79 s on 32 vCPUs (Intel Xeon).", "PBEsol+U single point, 8 runs (18 atoms, 12 k-points, spin-polarised): 12 to 15 s each on 4 vCPUs (Intel Xeon), summing to 1.7 min.", "PBEsol+U search for the lowest filling of the orbitals (18 atoms, 12 k-points, spin-polarised, light settings): 59 s on 4 vCPUs (Intel Xeon).", "Together these used 83 vCPU-minutes."]}}